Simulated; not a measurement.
{"formula": "Ni(UO2)2(PO4)2·12H2O", "space_group": "P-1", "property": "relaxed structure and formation energy", "method": {"name": "r²SCAN+U+rVV10 (U = 2.4 eV on Ni)", "program": "dft", "known_error": "On oxides and halides with a U in our tests, it missed measured formation enthalpies by 0.03 eV per atom and volumes by 2% on average."}, "notes": ["The values with spin–orbit coupling rest on a further run, with no atom moved and the spins started along c. All the others leave it out. With Pa to Cm we haven't tested the coupling's effect on the formation energy against measurement, and it can differ much between functionals and between programs.", "The hull is built from a list of measured and predicted phases of these elements, in the same method. Most of those were relaxed by a learned potential and then loosely by DFT, which in a few left the potential's cell as it was.", "The energies of the metals with a U, and of O₂, F₂ and Cl₂, each have a shift that is fitted to measured formation enthalpies.", "The formation energy leaves out zero-point energy, which matters with so much hydrogen.", "A label such as H1 counts that element's sites, in the structure's order.", "Our list of phases has no other structure of this formula, so none was compared.", "Uranium has no stable isotope, so this crystal is radioactive.", "In our tests on oxides of divalent Mn or Ni, the gap in r²SCAN with a U was mostly too narrow, by up to 1.8 eV.", "With spin–orbit coupling a gap in r²SCAN+U+rVV10 is usually too narrow, so it needn't be nearer the real one than the gap without.", "r²SCAN+U+rVV10 can choose the wrong magnetic order, or give one to a crystal that really has none."], "caution": "Some of these results are doubtful; see the notes after them.", "structure": {"cell": {"a": 6.91, "b": 6.913, "c": 10.953, "alpha": 81.81, "beta": 82.85, "gamma": 88.71}, "sites": [["Ni", "1a", 0, 0, 0], ["U", "2i", 0.2688, 0.7685, 0.4263], ["H", "2i", 0.0806, 0.5327, 0.8055], ["H", "2i", 0.105, 0.0644, 0.7436], ["H", "2i", 0.1037, 0.4311, 0.2671], ["H", "2i", 0.1358, 0.6515, 0.0896], ["H", "2i", 0.1474, 0.275, 0.0952], ["H", "2i", 0.2588, 0.9301, 0.8136], ["H", "2i", 0.2692, 0.8186, 0.0991], ["H", "2i", 0.2566, 0.2727, 0.96], ["H", "2i", 0.3461, 0.3767, 0.7514], ["H", "2i", 0.3844, 0.5565, 0.819], ["H", "2i", 0.4465, 0.1764, 0.274], ["H", "2i", 0.4386, 0.1874, 0.1322], ["P", "2i", 0.2461, 0.2558, 0.5023], ["O", "2i", 0.058, 0.1885, 0.5871], ["O", "2i", 0.0617, 0.4423, 0.1846], ["O", "2i", 0.1464, 0.0182, 0.8244], ["O", "2i", 0.1894, 0.7744, 0.0413], ["O", "2i", 0.2115, 0.187, 0.0382], ["O", "2i", 0.2326, 0.7301, 0.592], ["O", "2i", 0.2111, 0.4446, 0.4149], ["O", "2i", 0.315, 0.0968, 0.4211], ["O", "2i", 0.3093, 0.8141, 0.2598], ["O", "2i", 0.3064, 0.4366, 0.8257], ["O", "2i", 0.4027, 0.2896, 0.5851], ["O", "2i", 0.4774, 0.7859, 0.8071]], "relaxed_in": "r²SCAN+U+rVV10 (U = 2.4 eV on Ni)", "before_relaxation": {"source": "a measured one from the Crystallography Open Database", "space_group": "P-1", "cell": {"a": 6.996, "b": 7.001, "c": 11.171, "alpha": 81.59, "beta": 82.19, "gamma": 88.72}, "sites": [["Ni", "1a", 0, 0, 0], ["U", "2i", 0.2646, 0.7684, 0.4271], ["H", "2i", 0.046, 0.537, 0.768], ["H", "2i", 0.051, 0.047, 0.761], ["H", "2i", 0.132, 0.429, 0.263], ["H", "2i", 0.139, 0.655, 0.074], ["H", "2i", 0.15, 0.252, 0.096], ["H", "2i", 0.256, 0.95, 0.817], ["H", "2i", 0.265, 0.811, 0.103], ["H", "2i", 0.273, 0.295, 0.982], ["H", "2i", 0.36, 0.385, 0.746], ["H", "2i", 0.374, 0.553, 0.799], ["H", "2i", 0.44, 0.172, 0.269], ["H", "2i", 0.44, 0.217, 0.136], ["P", "2i", 0.2493, 0.2536, 0.5019], ["O", "2i", 0.0599, 0.2039, 0.5866], ["O", "2i", 0.0755, 0.4391, 0.1887], ["O", "2i", 0.13, 0.0052, 0.8234], ["O", "2i", 0.1896, 0.7801, 0.0438], ["O", "2i", 0.2068, 0.1897, 0.0292], ["O", "2i", 0.2246, 0.7283, 0.5887], ["O", "2i", 0.2311, 0.4453, 0.4182], ["O", "2i", 0.2993, 0.0939, 0.4211], ["O", "2i", 0.3056, 0.812, 0.2641], ["O", "2i", 0.3075, 0.4332, 0.8185], ["O", "2i", 0.4087, 0.269, 0.5827], ["O", "2i", 0.4728, 0.7917, 0.8046]]}}, "values": {"formation_energy_eV_per_atom": -1.637, "energy_above_hull_meV_per_atom": 0, "band_gap_eV": 2.38, "gap_is_direct": true, "least_direct_gap_eV": 2.38, "density_g_per_cm3": 3.25, "volume_Å3_per_atom": 9.7, "magnetic_order": "ferromagnetic", "kind_of_order_is_decided_in_this_method": false, "net_moment_μB_per_formula_unit": 2.0, "formation_energy_with_spin_orbit_eV_per_atom": -1.642, "band_gap_with_spin_orbit_eV": 2.24, "dimensions_of_bonding": 2, "is_polar": false, "nearest_neighbours_Å": {"H–O": 0.97, "P–O": 1.54, "U–O": 1.78, "Ni–O": 2.05}, "neighbours": {"Ni": "6 O (4 at 2.05 and 2 at 2.09 Å) [NiO₆ octahedron, angles 84 to 96°]", "U": "6 O (2 at 1.78 to 1.79 and 4 at 2.29 to 2.31 Å, the nearest two 178° apart) [UO₆ octahedron, uneven bonds, angles 85 to 94°]", "H1, H4, H5, H8 and H10": "1 O at 0.99 Å, facing 1 O at 1.67 to 1.73 Å (O–H···O 163 to 174°)", "H2, H3, H6, H7, H9, H11 and H12": "1 O at 0.97 to 0.98 Å, facing 1 O at 1.77 to 1.99 Å (O–H···O 147 to 177°)", "P": "4 O at 1.54 Å", "O1, O7, O8 and O11": "1 P at 1.54 Å and 1 U at 2.29 to 2.31 Å", "O2, O10 and O12": "2 H at 0.97 to 0.99 Å (105 to 107° apart)", "O3, O4 and O5": "2 H at 0.97 to 0.99 Å (101 to 109° apart) and 1 Ni at 2.05 to 2.09 Å", "O6 and O9": "1 U at 1.78 to 1.79 Å"}, "lowest_mixture_of_other_formulas": [{"formula": "(H3O)UO2(PO4)·3H2O", "space_group": "P2_1", "share_of_atoms": 0.528, "formation_energy_eV_per_atom": -1.745, "structure_is_from": "our own calculations"}, {"formula": "Ni3(PO4)2·8H2O", "space_group": "C2/m", "share_of_atoms": 0.233, "formation_energy_eV_per_atom": -1.43, "structure_is_from": "the Materials Project"}, {"formula": "H2O", "space_group": "R-3", "share_of_atoms": 0.151, "formation_energy_eV_per_atom": -1.085, "structure_is_from": "the Materials Project"}, {"formula": "UO2(OH)2", "space_group": "Cmce", "share_of_atoms": 0.088, "formation_energy_eV_per_atom": -2.347, "structure_is_from": "the Materials Project"}], "energy_above_that_mixture_meV_per_atom": -12}, "measured": ["Measured at an unlisted temperature: a = 6.996 Å, b = 7.001 Å, c = 11.171 Å, α = 81.59°, β = 82.19° and γ = 88.72° (Locock et al., The Canadian Mineralogist, 2004; COD 9004890). The relaxed volume is 4.2% smaller. In the measured cell, the relaxed fractional coordinates put every atom but H within 0.16 Å of its measured place, and every H within 0.51 Å. A measured place of H is often rough, above all where it was found with X-rays, which hardly see H and put it too near the atom that it is bonded to.", "Measured: volume 10.12 Å³/atom (diffraction)."], "notes_on_the_results": {"notes": ["DFT reaches this structure both by itself and after a learned potential has taken the relaxation's first steps. No distortion of lower symmetry was looked for, except any that an order of spins or orbitals brings, so the crystal may be unstable against one.", "The lowest orders that were compared lie within 1 meV per magnetic atom of each other, so in this method the crystal would order only below about 10 K, if at all, unless other pairs of spins couple more strongly.", "Through its 6 O, Ni shares no corner. Through its 6 O, U shares corners with 4 P. Through its 4 O, P shares corners with 4 U.", "The strongest bonds, judged by their lengths, form layers and separate NiO₆H₁₂ and H₂O groups, and the shortest contact between those is H–O at 1.67 Å. Between atoms other than H it is O–O at 2.66 Å.", "The formation energy is relative to Ni's fitted energy, α-U, H₂ molecules, black P (measured enthalpies usually start from red P or else from white P, which lies higher) and O₂'s fitted energy.", "The relaxed crystal is itself among the listed phases, one from the Materials Project, and the Materials Project or the COD lists a sample in its space group.", "The magnetic order is undecided, since the lowest states are too close to rank with confidence.", "Occupations of the d shells' natural orbitals, out of 1 for each spin, with U = 2.4 eV on Ni: Ni, majority 1.00 × 5 and minority 1.00 × 3, 0.13, 0.11.", "The band gap is direct, at the zone-boundary point k = (0, 0, 0.5). Both edges of the gap belong to the majority spin. The conduction bands are as low at Γ, to within 0.01 eV. Here k is in the reciprocal axes of the conventional cell."]}, "run_times": {"relaxation_and_ground_state": ["The learned potential PET-OMat, first guess at the structure, which DFT may not use (53 atoms): 20 s on 4 vCPUs (AMD EPYC).", "r²SCAN+U+rVV10 single point, 16 runs: from 30 s (53 atoms, 24 k-points, spin-polarised, light settings) to 2.2 min (106 atoms, 16 k-points, spin-polarised, light settings) on 16 vCPUs (AMD EPYC), summing to 16 min.", "r²SCAN+U+rVV10 relaxation, 5 runs (spin-polarised): from 3.2 min (53 atoms, 90 k-points, 2 steps) to 14 min (106 atoms, 45 k-points, 2 steps) on 16 vCPUs, summing to 39 min.", "r²SCAN+U+rVV10 single point with band energies, 3 runs (53 atoms, spin-polarised): from 55 s (18 k-points, bands at 14 k-points) to 3.9 min (90 k-points, bands at 108 k-points) on 16 vCPUs (AMD EPYC), summing to 6.9 min.", "r²SCAN+U+rVV10+SOC single point with band energies (53 atoms, 18 k-points, bands at 14 k-points): 4.5 min on 16 vCPUs (AMD EPYC).", "r²SCAN+U+rVV10+SOC single point with band energies (53 atoms, 18 k-points, with a search for the band edges over many further k-points): 39 min on 32 vCPUs (AMD EPYC).", "Together these used 39 vCPU-hours."]}}